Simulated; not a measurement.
{"material": "amorphous Na₂Si₂O₅", "defect": "Sb in place of Si", "method": "These results are calculated by density functional theory, in the hybrid HSE06 unless a key names another functional. The film is modelled by 6 periodic cells, with no surface, which were chosen from 8 for a low energy, a wide gap and few dangling bonds. First the learned potential PET-MAD-S 1.6 quenched them from the melt at about 70 K/ps, with springs to keep hot anions from pairing. r²SCAN then aged each by keeping whichever of over 100 local disturbances lowered it, and r²SCAN+rVV10 relaxed it to zero stress. Plain r²SCAN then relaxed its atoms once more. Each site is a random Si atom of a cell. The film only relaxes about the defect, and isn't melted or annealed with it, so an impurity that was there during growth may be bonded otherwise. Our plane-wave PAW DFT code relaxed each charge at fixed volume and spin, first in r²SCAN (500 eV) from distorted starts and from the neighbouring charges' structures, and then in HSE06 (450 eV) from the best of those, at the k-point (¼, ¼, ¼), with Γ too for the band edges. Spin–orbit coupling and zero-point motion are left out. Charged cells have Kumagai and Oba's correction, and vertical levels that of Gake et al., both in our own code, with the film's dielectric constants from perturbation theory in r²SCAN, at Γ in one to three of its cells.", "known_error": "In our tests, mostly on vacancies, H and main-group guests in oxides and nitrides, a site's thermodynamic level in HSE06 moved by 0.05 eV in VASP at the same structures (root mean square), by 0.2 in a cell four times as large, and by 0.2 with 60% more starts, which moved a mean of six sites by 0.1. Most hardly moved, and a few by 1 eV or more. Those starts moved HSE06's vertical levels by 0.4 eV, and formation energies in both HSE06 and r²SCAN by 0.2, apart from two sites in Si₃N₄. Where we compared them, HSE06's gaps of such cells lay from about 1.5 eV under measured ones (SiO₂ and AlN) to about 1 over (Nb₂O₅), so whether a level near an edge is in a real film's gap isn't settled.", "check_against_measurements": "In HSE06, eleven vertical levels in amorphous oxides were 0.9 eV from measured absorption, photoemission and detrapping energies (root mean square), which misses our bar of 0.6, though an absorption also has the attraction that these leave out. The error in a change was 1.2 eV, against 2.1 for predicting none. HSE06's thermodynamic levels in two silicate glasses failed against redox potentials in melts: under 80% of pairs were in order, and changes were worse than predicting none. A melt compensates each charge and these cells don't, and the errors follow the defect's charge, by about 1 eV for each unit.", "warnings": ["Some of these results are doubtful; see the notes after them."], "definitions": "A level is the Fermi level at which two relaxed charges are equal in energy, whatever barrier lies between them. A vertical level keeps the atoms of its first charge, and has no attraction between electron and hole. Each method's edges are its own highest filled and lowest empty levels of the same cell with nothing added. They can be tail states, and they and the film's own traps can lie on the miscoordinated atoms that a fast quench leaves. U is the level at which a charge gains an electron less that at which it loses one. It is given only at sites where every carrier is on or beside the defect, and the spin on the Sb changes in both steps with no bond between anions made or broken, so its mean needn't be the difference of the mean levels. A carrier counts as spread if under about half of it lies in a sphere of 15 atoms' volume. So small a cell can't hold a shallow, hydrogen-like state. A state with no unpaired electron is spin-restricted. Each method has its own state of each charge, which is the lowest that it found, except that one with a spread carrier has to be 0.7 eV lower to count, and one with a carrier trapped elsewhere 0.5 eV. Charges that weren't tried can be lower, as the film itself can trap further carriers. A bond is any contact within 0.45 Å of the covalent radii's sum that no third atom bridges at over 80°. Formation energies have the Fermi level at the method's own valence edge, and exchange atoms with rhombohedral Sb and Si. They leave out what the glass itself gained, where undoing the defect shows a gain. If the Sb held all the change, its formal valence would be the charge plus 4. An atom's spin or share is that in its Voronoi cell.", "charges_tried": ["+1", "0", "−1"], "site": "5 of 6", "place_angstrom": [10.59, 5.4, 4.93], "bonds_of_the_Si_that_was_there_in_r2scan": "O at 1.57, O at 1.58, O at 1.70, O at 1.73 Å", "the_host_cells_atoms_by_number_of_bonds_in_r2scan": {"Na": {"4": 4, "5": 4, "6": 7, "7": 8, "8": 1}, "O": {"2": 10, "3": 20, "4": 20, "5": 10}, "Si": {"4": 24}}, "structure_before_relaxing_made_from_the_r2scan_host": {"lattice_angstrom": [[11.212, -0.174, -0.111], [-0.174, 11.132, -0.11], [-0.104, -0.102, 11.555]], "positions_angstrom": {"Na1": [5.94, 5.86, 9.3], "Na2": [10.01, -0.59, 6.65], "Na3": [0.56, 1.41, 0.38], "Na4": [5.95, 2.72, 0.68], "Na5": [5.17, 10.61, 11.27], "Na6": [7.38, 10.45, 8.35], "Na7": [8.25, 3.86, 3.5], "Na8": [10.91, 2.55, 9.47], "Na9": [0.76, 2.97, 3.65], "Na10": [5.43, 1.83, 3.55], "Na11": [8.13, 2.51, 9.4], "Na12": [5.4, 10.35, 6.23], "Na13": [8.38, 7.71, 6.87], "Na14": [1.48, 0.64, 8.6], "Na15": [8.56, 4.78, 6.8], "Na16": [3.31, 1.58, 1.9], "Na17": [5.76, 4.84, 4.93], "Na18": [10.99, 8.28, 4.34], "Na19": [9.06, 1.98, 5.28], "Na20": [9.24, 8.08, 0.28], "Na21": [-0.02, 8.02, 7.73], "Na22": [9.86, 3.54, 1.07], "Na23": [5.65, 1.25, 9.35], "Na24": [0.66, 6.66, 2.1], "O25": [3.17, 3.91, 11.18], "O26": [2.57, 6.58, 6.41], "O27": [7.31, 0.43, 10.59], "O28": [9.7, 2.12, 3.0], "O29": [1.32, 7.76, 11.15], "O30": [1.67, 10.01, 3.16], "O31": [2.75, 5.51, 1.7], "O32": [1.43, 10.31, 0.61], "O33": [3.87, 5.18, 8.21], "O34": [4.8, 1.42, 5.91], "O35": [0.56, 9.72, 6.09], "O36": [3.93, 7.71, 8.44], "O37": [6.63, 3.94, 10.42], "O38": [5.19, 6.34, 2.39], "O39": [8.74, 8.36, 4.24], "O40": [8.8, 5.43, 11.05], "O41": [10.51, 6.59, 9.66], "O42": [10.92, 8.49, 1.85], "O43": [4.18, 1.45, 11.22], "O44": [11.08, 0.05, 2.23], "O45": [7.02, 1.46, 7.47], "O46": [3.9, 2.65, 8.93], "O47": [2.29, 0.75, 6.46], "O48": [0.99, 5.36, 4.54], "O49": [5.09, 10.11, 8.6], "O50": [9.41, 9.13, 8.32], "O51": [9.46, 10.24, 10.78], "O52": [5.24, 0.06, 2.09], "O53": [4.67, 3.7, 2.48], "O54": [6.48, 9.72, 3.7], "O55": [3.18, 9.71, 5.28], "O56": [9.57, 1.74, 11.24], "O57": [10.0, 3.96, 5.19], "O58": [3.08, 9.49, 10.27], "O59": [3.02, 3.25, 6.51], "O60": [7.77, 7.07, 2.26], "O61": [7.65, 9.91, 6.03], "O62": [6.52, 6.37, 0.09], "O63": [5.96, 8.68, 1.29], "O64": [2.07, 7.62, 4.05], "O65": [4.12, 8.91, 3.0], "O66": [9.91, 6.08, 3.5], "O67": [0.9, 5.25, 11.29], "O68": [10.46, 6.55, 6.01], "O69": [2.55, 9.81, 7.79], "O70": [5.55, 3.65, 7.07], "O71": [6.93, 2.74, 5.05], "O72": [2.85, 1.95, 4.12], "O73": [8.38, 11.28, 1.34], "O74": [10.45, 0.46, 8.64], "O75": [9.62, 4.17, 8.8], "O76": [8.04, 6.27, 8.56], "O77": [0.51, 9.8, 9.68], "O78": [1.26, 3.33, 1.41], "O79": [1.65, 6.43, 8.89], "O80": [1.7, 1.97, 10.23], "O81": [3.62, 5.48, 4.21], "O82": [7.58, 6.01, 4.78], "O83": [7.64, 4.21, 1.4], "O84": [8.9, 10.93, 3.93], "Si85": [6.2, 2.26, 6.38], "Si86": [7.44, 4.92, -0.01], "Si87": [7.9, 9.74, 4.49], "Si88": [4.05, 3.66, 7.7], "Si89": [3.75, 9.32, 8.77], "Si90": [2.97, 6.49, 7.97], "Si91": [9.57, 0.59, 2.65], "Si92": [2.33, 6.21, 4.84], "Si93": [2.79, 9.08, 3.84], "Si94": [6.32, 7.09, 1.52], "Si95": [2.07, 4.43, 0.63], "Si96": [4.09, 5.16, 2.61], "Si97": [9.17, 5.56, 9.43], "Si98": [5.42, 9.74, 2.46], "Si99": [10.14, 10.17, 9.26], "Si100": [0.54, 9.99, 1.97], "Si101": [1.55, 9.34, 10.81], "Si102": [3.21, 1.85, 5.64], "Si103": [0.79, 6.5, 10.28], "Si104": [3.2, 2.42, 10.44], "Si105": [2.01, 10.25, 6.31], "Si106": [8.69, 0.42, 11.39], "Si107": [8.43, 6.82, 3.73], "Sb108": [10.59, 5.4, 4.93]}}, "gap_in_hse06_ev": 5.03, "gap_in_r2scan_ev": 3.93, "levels": [{"charges": "+1/0", "above_valence_edge_in_hse06_ev": 2.32, "below_conduction_edge_in_hse06_ev": 2.71, "above_valence_edge_in_r2scan_ev": 1.31}, {"charges": "0/−1", "above_valence_edge_in_hse06_ev": 1.65, "below_conduction_edge_in_hse06_ev": 3.37, "above_valence_edge_in_r2scan_ev": 0.87}, {"charges": "+1/−1", "above_valence_edge_in_hse06_ev": 1.99, "below_conduction_edge_in_hse06_ev": 3.04, "above_valence_edge_in_r2scan_ev": 1.09}], "vertical_levels": [{"from_charge": "+1", "to_charge": "0", "above_valence_edge_in_hse06_ev": 4.6, "below_conduction_edge_in_hse06_ev": 0.42}, {"from_charge": "0", "to_charge": "+1", "above_valence_edge_in_hse06_ev": -0.56, "below_conduction_edge_in_hse06_ev": 5.59, "notes_on_hse06": ["Here it lies within the valence band."]}, {"from_charge": "0", "to_charge": "−1", "above_valence_edge_in_hse06_ev": 3.3, "below_conduction_edge_in_hse06_ev": 1.73}, {"from_charge": "−1", "to_charge": "0", "above_valence_edge_in_hse06_ev": 0.25, "below_conduction_edge_in_hse06_ev": 4.77}], "u_by_charge_in_hse06_ev": {"0": -0.66}, "states_in_hse06": [{"charge": "+1", "unpaired_electrons": 0, "lowest_of_the_charges_tried_at_fermi_levels": "below 1.99 eV", "formation_energy_in_r2scan_ev": 4.73, "correction_included_in_hse06_ev": 0.43, "bonds_of_the_added_Sb": "O at 1.81, O at 1.82, O at 1.97, O at 1.98, O at 2.42 Å", "unpaired_electrons_tried_in_either_method": [0], "starts": {"HSE06": 1, "r²SCAN": 15}, "largest_force_ev_per_angstrom": 0.025, "relaxed_positions_of_atoms_that_moved_over_0.15_angstrom": {"Na4": [5.85, 2.87, 0.64], "Na7": [8.02, 3.6, 3.33], "Na9": [0.88, 2.78, 3.56], "Na10": [5.29, 1.76, 3.53], "Na15": [8.14, 4.31, 7.18], "Na16": [3.28, 1.42, 1.82], "Na18": [10.95, 8.43, 4.31], "Na19": [8.88, 1.76, 5.33], "Na21": [0.05, 8.18, 7.86], "Na24": [0.76, 6.78, 1.97], "O40": [8.75, 5.58, 11.03], "O48": [1.0, 5.2, 4.7], "O57": [9.83, 3.7, 5.62], "O66": [10.03, 6.15, 3.3], "O68": [10.44, 6.86, 6.1], "O71": [6.83, 2.66, 4.96], "O82": [7.99, 5.78, 4.66], "Si107": [8.5, 6.81, 3.54], "Sb108": [10.33, 5.36, 5.08]}}, {"charge": "0", "unpaired_electrons": 1, "carriers": "on or beside the defect", "formation_energy_in_r2scan_ev": 6.03, "bonds_of_the_added_Sb": "O at 1.85, O at 1.86, O at 2.13, O at 2.19 Å", "shortest_new_or_shortened_unbridged_contacts_between_the_films_cations": ["Na22–Na24 at 3.48 Å"], "atoms_with_most_spin": [{"atom": "Sb108", "spin": 0.41}, {"atom": "O57", "spin": 0.16, "from_the_added_atom_angstrom": 1.9, "bonds": "Sb at 1.85, Na at 2.18, Na at 2.45, Na at 2.58 Å"}, {"atom": "O68", "spin": 0.13, "from_the_added_atom_angstrom": 1.9, "bonds": "Sb at 1.86, Na at 2.20, Na at 2.35, Na at 2.40 Å"}, {"atom": "O48", "spin": 0.1, "from_the_added_atom_angstrom": 2.1, "bonds": "Si at 1.59, Sb at 2.13, Na at 2.51 Å"}], "unpaired_electrons_tried_in_either_method": [1], "starts": {"HSE06": 1, "r²SCAN": 18}, "largest_force_ev_per_angstrom": 0.015, "relaxed_positions_of_atoms_that_moved_over_0.15_angstrom": {"Na4": [5.71, 3.06, 0.68], "Na7": [8.54, 3.98, 3.54], "Na15": [8.06, 4.74, 6.55], "Na16": [3.25, 1.26, 2.01], "Na17": [5.75, 4.69, 4.68], "Na18": [10.95, 7.8, 4.51], "Na19": [8.88, 1.72, 5.32], "Na20": [9.01, 8.62, 0.74], "Na21": [0.11, 8.24, 7.82], "Na24": [0.39, 6.59, 2.17], "O26": [2.83, 6.69, 6.45], "O30": [1.8, 9.97, 3.09], "O36": [4.03, 7.68, 8.63], "O38": [5.12, 6.28, 1.99], "O39": [8.74, 8.26, 4.37], "O40": [8.94, 5.02, 10.74], "O48": [1.22, 5.18, 4.97], "O52": [5.16, -0.05, 2.21], "O57": [10.0, 3.56, 5.62], "O60": [7.64, 7.23, 2.32], "O62": [6.86, 6.5, -0.03], "O65": [4.16, 8.72, 3.06], "O66": [9.8, 6.05, 3.29], "O68": [10.46, 6.51, 6.41], "O69": [2.51, 9.61, 7.75], "O75": [10.06, 4.38, 8.39], "O76": [8.07, 6.14, 8.44], "O78": [1.05, 3.42, 1.38], "O81": [3.76, 5.64, 4.16], "Si86": [7.54, 4.92, -0.13], "Si97": [9.32, 5.59, 9.24], "Sb108": [11.1, 4.77, 6.5]}}, {"charge": "−1", "unpaired_electrons": 0, "carriers": "on or beside the defect", "lowest_of_the_charges_tried_at_fermi_levels": "above 1.99 eV", "formation_energy_in_r2scan_ev": 6.9, "correction_included_in_hse06_ev": 0.08, "bonds_of_the_added_Sb": "O at 1.88, O at 1.91, O at 2.29 Å", "unpaired_electrons_tried_in_either_method": [0, 2], "starts": {"HSE06": 1, "r²SCAN": 31}, "largest_force_ev_per_angstrom": 0.036, "relaxed_positions_of_atoms_that_moved_over_0.15_angstrom": {"Na4": [5.8, 2.94, 0.71], "Na7": [8.64, 3.99, 3.66], "Na15": [8.24, 4.92, 6.6], "Na16": [3.19, 1.17, 1.95], "Na17": [5.79, 4.67, 4.65], "Na18": [10.92, 7.65, 4.64], "Na19": [8.88, 1.76, 5.33], "Na20": [9.37, 7.4, 0.83], "Na21": [0.01, 8.15, 7.84], "Na24": [0.56, 6.46, 2.48], "O26": [2.78, 6.67, 6.42], "O31": [2.6, 5.44, 1.78], "O38": [5.01, 6.37, 2.03], "O40": [8.86, 5.32, 10.94], "O42": [11.08, 8.38, 1.84], "O48": [1.16, 5.25, 4.8], "O51": [9.56, 10.45, 10.76], "O56": [9.48, 1.9, 11.17], "O57": [9.94, 3.61, 5.63], "O60": [7.52, 7.25, 2.31], "O62": [6.67, 6.48, -0.02], "O63": [5.82, 8.76, 1.17], "O66": [9.7, 6.09, 3.1], "O68": [10.36, 6.37, 6.47], "O75": [9.73, 4.28, 8.6], "O78": [1.05, 3.38, 1.37], "O81": [3.75, 5.62, 4.17], "Si94": [6.23, 7.17, 1.38], "Sb108": [11.18, 4.65, 6.59]}}], "notes_on_the_results": {"warnings": ["HSE06 often shares a hole between two O in silica, as at five of our six sites of Al there, where spin resonance finds it on one."]}}